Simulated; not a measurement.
{"material": "amorphous SiO₂/largely crystalline HfO₂ with an oxide layer of 75% Ge and 25% Pa", "family": "dipole layers between amorphous silica and largely crystalline hafnia", "design": {"dopant": "Pa", "codopant": "Ge", "share": 75}, "added_cations_1e14_per_cm2": {"Ge": 5.44, "Pa": 1.81}, "method": "Learned potentials made this structure. NEP89 quenched the two films, and PET-MAD relaxed them, and then, with every mass set to 25 u, melted the middle of the stack at 5000 K, held it at 3200 K for 4.5 ps, cooled it to 1400 K in 9 ps and then to 100 K, and relaxed it. r²SCAN at 500 eV (PAW, Γ point, dipole correction) then relaxed it for up to 12 steps, towards 0.12 eV/Å. Atoms tagged 0 stayed where the potentials put them, and those tagged 2 moved as one body. The undoped stacks' and crystalline oxides' values were calculated beforehand in the DFT code, with the same PAW files. A threshold shift is the vacuum step of a blank, which is the same stack with a layer of HfO₂, less this stack's.", "check_against_measurements": "This method missed its check: for six elements, differences between mean shifts were 0.32 V off, where 0.25 was allowed and predicting no change gives 0.44. That supports a large change's direction, and not its size. The other quantities are unchecked. No measured shift was compared for Ge. No measured shift was compared for Pa.", "limits": "There is no silicon channel, gate metal or fixed charge, and the layer was put at the interface by hand. The potentials have no explicit long-range electrostatics. PET-MAD's energies favour large dipoles more than r²SCAN's do, so it probably exaggerates differences between layers. The slab's free faces can set its gap. The melt's height is fixed by an assumed volume for each oxide, which the added thickness mostly repeats.", "note": "This is one small glass. Its step scatters from glass to glass by 0.6 to 1.2 V, depending on the layer, so only the mean of many is a prediction. A state's shares are as the DFT code divides it among the atoms, and another division would give other shares.", "zero_of_the_shifts": "The blank only adds HfO₂ to HfO₂, which should shift nothing, yet its vacuum step lies 0.26 ± 0.05 V from that of the stack with no layer, for an unknown cause. So the zero of these shifts is unsure by about that much, and those from the blank were mostly more negative than the measured ones. This layer's mean shift is negative from the blank and positive from the stack with no layer, so the calculation doesn't show which way it moves a threshold.", "threshold_shift_of_all_cells_V": {"mean": -0.126, "standard_error": 0.066, "cells": 125, "mean_from_the_stack_with_no_layer": 0.135}, "r2SCAN": {"vacuum_step_hafnia_less_silica_eV": -0.983, "slab_gap_eV": 2.628, "highest_filled_state_shares": {"Si": 0.0, "O": 0.96, "Hf": 0.04, "Pa": 0.0, "Ge": 0.0}, "lowest_empty_state_shares": {"Si": 0.0, "O": 0.1, "Hf": 0.0, "Pa": 0.9, "Ge": 0.0}, "threshold_shift_V": -0.49, "largest_force_left_eV_per_angstrom": 0.102, "dopants": {"Ge": {"effective_coordination_number": 3.96, "oxygen_bond_angstrom": 1.748, "share_of_its_oxygens_on_Si": 0.14, "share_of_its_oxygens_on_Hf": 0.55}, "Pa": {"effective_coordination_number": 5.15, "oxygen_bond_angstrom": 2.154, "share_of_its_oxygens_on_Si": 0.11, "share_of_its_oxygens_on_Hf": 0.22}}, "Si_O_Si_bridges": 45, "oxygens_on_one_Si": 6, "O_O_bonds": 0}, "structure_from_the_learned_potentials": {"cell_angstrom": [10.5, 10.5, 29.0], "elements": "Si Si O O O O O Si O O Si O O O Si O O O Si O O Si Si O O O O Si O O O O Si O Si O Si O Si O O O O O Si O Si Si Si O O Si Si O O O O O O Si O O O O O Si O Si Si O Si O O O O Hf O Hf Hf Hf O O O O O O Hf Hf Hf O O O Hf Hf Hf O O O O O Hf O O O O Hf Hf O O Hf O Hf O O O Hf Hf O O O Hf Hf O O Hf O Hf Hf O Hf O Hf O O O O O O O O O O O O Pa O O O Ge O O O Ge Ge O O O Pa Ge O O O O O Ge Ge O O O", "tags": "0001110101000000110010010001101100011110110111111000000001011011000101102221221221121121121221121121222211112222121212121211112221221111111122221111111111111111111111111", "positions_angstrom": [[7.484, 8.54, 6.015], [7.099, 0.85, 6.004], [1.597, 6.34, 5.673], [1.138, 1.797, 13.539], [5.253, 4.113, 11.922], [6.563, 6.048, 13.294], [4.735, 9.194, 8.682], [1.668, 8.954, 11.356], [6.748, 2.186, 5.137], [9.924, 0.774, 10.99], [2.865, 2.581, 6.14], [6.34, 3.605, 7.248], [8.898, 7.745, 6.062], [1.711, 3.65, 5.703], [1.023, 4.974, 6.314], [5.766, 0.5, 6.903], [2.594, 4.871, 12.123], [7.98, 4.387, 11.498], [5.43, 6.338, 5.779], [4.28, 2.982, 5.5], [6.599, 2.589, 10.29], [6.027, 9.98, 8.154], [9.657, 0.68, 7.834], [10.38, 3.175, 11.102], [5.428, 6.012, 7.394], [2.886, 7.628, 7.63], [1.308, 4.886, 7.916], [3.68, 3.723, 11.686], [1.908, 6.297, 9.984], [9.919, 5.189, 6.123], [6.696, 0.219, 9.403], [10.107, 4.898, 12.828], [6.574, 5.019, 8.031], [10.076, 2.051, 8.628], [5.82, 3.424, 5.707], [1.758, 1.7, 9.92], [5.864, 1.177, 10.393], [3.246, 0.25, 14.146], [2.664, 6.369, 11.42], [6.456, 7.503, 5.349], [4.348, 1.236, 9.791], [9.979, 5.454, 10.062], [7.07, 8.876, 7.563], [1.971, 7.614, 12.265], [6.522, 4.077, 10.892], [6.332, 5.028, 9.607], [9.58, 4.578, 11.351], [2.461, 1.071, 12.986], [9.442, 9.801, 10.503], [3.097, 2.569, 7.74], [2.08, 8.963, 5.544], [1.762, 10.338, 6.374], [2.645, 7.499, 6.025], [8.332, 1.097, 7.024], [2.472, 10.2, 7.818], [7.482, 9.965, 5.203], [10.321, 6.966, 8.073], [2.572, 8.836, 10.026], [4.007, 6.961, 5.336], [0.661, 5.915, 9.031], [8.126, 10.424, 13.838], [2.395, 1.121, 5.619], [9.398, 9.962, 8.884], [3.498, 3.637, 10.071], [0.201, 0.15, 6.703], [9.241, 6.435, 6.952], [7.943, 5.784, 7.643], [0.178, 1.932, 10.142], [3.154, 8.936, 8.552], [8.104, 9.299, 11.261], [3.16, 2.252, 9.311], [5.884, 4.93, 5.051], [5.635, 4.248, 21.932], [5.637, 7.748, 21.926], [8.162, 0.754, 22.127], [9.094, 5.776, 19.276], [8.159, 7.752, 22.124], [4.378, 0.748, 23.51], [2.227, 0.727, 18.94], [9.628, 4.25, 23.522], [2.908, 7.745, 22.117], [4.919, 6.506, 19.659], [2.456, 9.265, 20.281], [0.388, 0.761, 21.928], [9.338, 2.623, 15.383], [7.348, 5.795, 20.211], [4.38, 4.246, 23.515], [1.882, 4.064, 19.213], [1.181, 7.893, 19.576], [5.668, 2.5, 23.89], [1.705, 6.015, 20.165], [0.384, 4.248, 21.939], [9.628, 7.751, 23.51], [9.113, 9.486, 18.205], [5.588, 4.627, 19.908], [3.229, 2.494, 23.944], [4.125, 0.16, 19.053], [2.517, 0.107, 16.773], [0.42, 9.502, 23.873], [5.807, 1.947, 17.845], [1.797, 9.498, 22.405], [0.386, 7.747, 21.928], [2.912, 0.751, 22.119], [3.23, 9.496, 23.931], [8.265, 5.936, 17.59], [4.265, 3.379, 17.354], [9.426, 4.182, 16.621], [0.861, 4.158, 15.528], [8.479, 6.006, 23.943], [9.632, 0.752, 23.513], [5.639, 0.758, 21.93], [1.792, 2.498, 22.418], [8.482, 5.021, 15.126], [5.668, 9.499, 23.877], [6.819, 2.86, 20.223], [7.044, 6.0, 22.415], [10.481, 3.276, 13.961], [8.16, 4.251, 22.136], [7.867, 0.544, 18.546], [3.23, 6.001, 23.941], [4.547, 8.444, 20.139], [7.047, 9.502, 22.414], [5.783, 4.748, 17.833], [0.11, 4.718, 18.344], [6.198, 6.861, 17.738], [3.901, 3.769, 19.444], [4.377, 7.745, 23.505], [1.792, 5.995, 22.418], [8.481, 9.501, 23.942], [5.844, 10.178, 18.089], [0.419, 6.003, 23.889], [7.044, 2.502, 22.42], [1.839, 7.869, 17.772], [2.832, 4.951, 17.318], [8.536, 3.274, 18.157], [5.897, 8.739, 13.194], [1.656, 2.341, 20.212], [2.441, 2.468, 17.876], [6.24, 9.398, 20.133], [4.122, 2.409, 15.658], [8.48, 2.5, 23.949], [5.668, 5.999, 23.882], [0.42, 2.498, 23.892], [2.909, 4.247, 22.132], [4.721, 7.045, 13.713], [4.222, 6.75, 11.574], [5.3, 10.328, 16.17], [8.663, 7.703, 14.354], [7.581, 6.392, 14.654], [3.56, 5.402, 14.703], [7.353, 8.561, 17.782], [6.19, 6.833, 15.743], [3.883, 0.688, 15.708], [2.167, 5.388, 15.739], [2.074, 10.373, 11.98], [1.096, 6.732, 15.474], [9.662, 7.705, 19.235], [1.644, 8.749, 15.817], [9.256, 9.31, 14.575], [9.662, 9.498, 16.324], [3.482, 8.185, 15.037], [6.014, 0.633, 11.912], [0.419, 9.369, 14.092], [0.121, 8.789, 10.925], [7.036, 9.858, 12.547], [7.316, 2.222, 18.697], [4.832, 8.345, 18.082], [0.458, 10.064, 18.825], [3.369, 2.287, 12.371]]}, "structure_after_r2SCAN": {"cell_angstrom": [10.5, 10.5, 29.0], "elements": "Si Si O O O O O Si O O Si O O O Si O O O Si O O Si Si O O O O Si O O O O Si O Si O Si O Si O O O O O Si O Si Si Si O O Si Si O O O O O O Si O O O O O Si O Si Si O Si O O O O Hf O Hf Hf Hf O O O O O O Hf Hf Hf O O O Hf Hf Hf O O O O O Hf O O O O Hf Hf O O Hf O Hf O O O Hf Hf O O O Hf Hf O O Hf O Hf Hf O Hf O Hf O O O O O O O O O O O O Pa O O O Ge O O O Ge Ge O O O Pa Ge O O O O O Ge Ge O O O", "tags": "0001110101000000110010010001101100011110110111111000000001011011000101102221221221121121121221121121222211112222121212121211112221221111111122221111111111111111111111111", "positions_angstrom": [[7.484, 8.54, 6.015], [7.099, 0.85, 6.004], [1.597, 6.34, 5.673], [1.219, 1.944, 13.444], [5.336, 4.172, 11.913], [6.669, 6.355, 13.35], [4.735, 9.194, 8.682], [1.759, 9.016, 11.411], [6.748, 2.186, 5.137], [9.997, 0.856, 11.006], [2.865, 2.581, 6.14], [6.34, 3.605, 7.248], [8.898, 7.745, 6.062], [1.711, 3.65, 5.703], [1.023, 4.974, 6.314], [5.766, 0.5, 6.903], [2.664, 4.906, 12.143], [8.026, 4.422, 11.526], [5.43, 6.338, 5.779], [4.28, 2.982, 5.5], [6.67, 2.657, 10.207], [6.027, 9.98, 8.154], [9.657, 0.68, 7.834], [10.445, 3.275, 11.041], [5.428, 6.012, 7.394], [2.886, 7.628, 7.63], [1.308, 4.886, 7.916], [3.77, 3.791, 11.667], [1.902, 6.3, 10.016], [9.919, 5.189, 6.123], [6.71, 0.224, 9.396], [10.185, 5.036, 12.783], [6.574, 5.019, 8.031], [10.076, 2.051, 8.628], [5.82, 3.424, 5.707], [1.806, 1.754, 9.934], [5.929, 1.25, 10.358], [3.33, 0.581, 14.287], [2.709, 6.409, 11.424], [6.456, 7.503, 5.349], [4.4, 1.295, 9.786], [9.957, 5.515, 10.039], [7.07, 8.876, 7.563], [2.047, 7.656, 12.295], [6.59, 4.12, 10.876], [6.37, 5.081, 9.609], [9.614, 4.64, 11.34], [2.559, 1.188, 12.99], [9.522, 9.88, 10.54], [3.097, 2.569, 7.74], [2.08, 8.963, 5.544], [1.762, 10.338, 6.374], [2.645, 7.499, 6.025], [8.332, 1.097, 7.024], [2.472, 10.2, 7.818], [7.482, 9.965, 5.203], [10.321, 6.966, 8.073], [2.59, 8.849, 10.036], [4.007, 6.961, 5.336], [0.668, 5.927, 9.03], [8.346, 10.764, 13.816], [2.395, 1.121, 5.619], [9.447, 9.979, 8.918], [3.557, 3.7, 10.055], [0.201, 0.15, 6.703], [9.241, 6.435, 6.952], [7.943, 5.784, 7.643], [0.222, 2.0, 10.125], [3.154, 8.936, 8.552], [8.183, 9.424, 11.315], [3.204, 2.301, 9.315], [5.884, 4.93, 5.051], [5.978, 4.949, 21.951], [5.98, 8.45, 21.944], [8.506, 1.456, 22.145], [9.394, 6.378, 19.236], [8.503, 8.454, 22.142], [4.722, 1.449, 23.528], [2.506, 1.327, 18.982], [9.971, 4.952, 23.54], [3.252, 8.446, 22.135], [5.228, 7.15, 19.742], [2.712, 9.954, 20.303], [0.731, 1.462, 21.947], [9.663, 3.091, 15.423], [7.676, 6.447, 20.202], [4.723, 4.947, 23.534], [2.189, 4.711, 19.246], [1.422, 8.564, 19.649], [6.012, 3.201, 23.908], [1.974, 6.687, 20.178], [0.727, 4.95, 21.957], [9.972, 8.452, 23.529], [9.378, 10.074, 18.2], [5.889, 5.281, 19.927], [3.572, 3.195, 23.963], [4.412, 0.747, 19.051], [2.746, 0.66, 16.836], [0.763, 10.204, 23.891], [6.074, 2.56, 17.876], [2.14, 10.2, 22.424], [0.73, 8.448, 21.946], [3.256, 1.452, 22.138], [3.573, 10.197, 23.949], [8.562, 6.585, 17.568], [4.552, 3.966, 17.364], [9.725, 4.719, 16.589], [1.164, 4.623, 15.48], [8.822, 6.707, 23.962], [9.975, 1.453, 23.532], [5.982, 1.46, 21.949], [2.136, 3.2, 22.437], [8.628, 5.47, 15.177], [6.011, 10.2, 23.896], [7.152, 3.516, 20.233], [7.388, 6.702, 22.434], [10.823, 3.585, 13.982], [8.503, 4.953, 22.154], [8.156, 1.162, 18.506], [3.573, 6.702, 23.96], [4.866, 9.111, 20.155], [7.39, 10.204, 22.432], [6.068, 5.369, 17.848], [0.408, 5.282, 18.316], [6.488, 7.468, 17.719], [4.203, 4.427, 19.44], [4.72, 8.447, 23.524], [2.135, 6.697, 22.436], [8.824, 10.203, 23.96], [6.131, 10.794, 18.058], [0.762, 6.704, 23.908], [7.388, 3.203, 22.439], [2.076, 8.501, 17.826], [3.126, 5.549, 17.315], [8.79, 3.893, 18.122], [6.054, 9.032, 13.26], [1.978, 3.003, 20.238], [2.76, 3.066, 17.912], [6.563, 10.047, 20.103], [4.298, 2.968, 15.657], [8.824, 3.202, 23.968], [6.011, 6.701, 23.9], [0.764, 3.199, 23.911], [3.252, 4.948, 22.151], [4.84, 7.369, 13.631], [4.262, 6.821, 11.558], [5.522, 10.942, 16.158], [8.814, 8.094, 14.265], [7.72, 6.809, 14.658], [3.717, 5.802, 14.628], [7.617, 9.194, 17.713], [6.377, 7.346, 15.734], [4.065, 1.256, 15.744], [2.395, 5.883, 15.754], [2.305, 10.394, 12.051], [1.307, 7.227, 15.627], [9.924, 8.326, 19.253], [1.925, 9.251, 15.867], [9.484, 9.658, 14.583], [9.932, 9.921, 16.311], [3.662, 8.495, 15.017], [6.13, 0.812, 11.905], [0.655, 9.662, 14.121], [0.201, 8.896, 11.024], [7.213, 10.122, 12.599], [7.598, 2.831, 18.712], [5.129, 8.943, 18.104], [0.703, 10.708, 18.822], [3.496, 2.348, 12.336]]}, "run_times": ["melt and quench of 2 cells with the learned potential PET-MAD, 64 runs (169 atoms): 3,075 to 6,263 s each on 4 vCPUs (AMD EPYC, Intel Xeon).", "r²SCAN relaxation, 128 runs (169 atoms): 196 to 2,552 s each on 16 vCPUs (AMD EPYC, Intel Xeon).", "HSE06 single point, 4 runs (169 atoms): 433 to 587 s each on 16 vCPUs (AMD EPYC)."]}